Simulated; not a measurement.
{"formula": "ZrSi2", "space_group": "Fddd", "property": "optical response and colour of a metal", "method": {"name": "r²SCAN", "program": "dft", "known_error": "In our tests on 21 metals, its reflectance near 633 nm missed the measured one by 4 percentage points in the median, but by 19 to 28 in copper, TiN and AuAl₂, and in an earlier test by 38 in VN."}, "notes": ["The spectrum is that of independent particles, without local fields or spin–orbit coupling. The free electrons' damping isn't calculated, but taken as 0.1 eV. The transitions between bands are smeared by 0.1 eV, and their lifetimes, which would smooth peaks and dips, are left out.", "A reflectance is a flat surface's at normal incidence, and the colour is that of its mirror reflection in daylight. They and ε are means over polarisations. The film is free-standing and has that mean ε, and the sunlight is AM1.5G. The sphere is far smaller than the wavelength, and a value for a range is a mean over photon energy.", "The lowest plasmon is taken as the first energy at which ε₁ rises through zero with an ε₂ under 2, or under 5 if that zero is sharp. The strongest peak of energy loss can lie far higher. Over 8 eV ε₁ often grazes zero, so the plasmon can be many eV wide, and another zero could have counted. Its energy hasn't been tested against measurement."], "values": {"unscreened_plasma_energy_of_free_electrons_eV": 5.53, "least_unscreened_plasma_energy_over_polarisations_eV": 5.24, "polarisation_of_plasmon_and_onset": "along a", "lowest_plasmon_eV": 18.42, "interband_onset_eV": null, "reflectance_percent": {"450 nm": 51, "550 nm": 53, "633 nm": 54, "650 nm": 54}, "permittivity_at_633_nm": {"ε1": 5.3, "ε2": 24}, "interband_ε2": {"0.5 eV": 22, "0.75 eV": 18, "1 eV": 24, "1.25 eV": 23, "1.5 eV": 23, "2 eV": 24, "3 eV": 19, "5 eV": 14}, "colour_CIELAB": {"L*": 78, "a*": 0, "b*": 2, "C*": 2}, "sunlight_absorbed_by_an_opaque_piece_percent": 43, "daylight_through_a_10_nm_film_percent": 20, "width_of_hyperbolic_range_eV": 0.0, "absorption_of_a_small_sphere_in_water_um2_per_um3": {"400 to 700 nm": 11, "700 to 1350 nm": 5.3}, "mean_interband_ε2_from_800_to_2500_nm": 22}, "structure": {"origin_choice": 2, "cell": {"a": 5.105, "b": 8.697, "c": 8.968}, "sites": [["Zr", "8a", 0.125, 0.125, 0.125], ["Si", "16f", 0.125, 0.4723, 0.125]], "relaxed_in": "r²SCAN", "starting_structure": "a calculated one from the Alexandria database"}, "ground_state": {"method": "r²SCAN", "program": "dft", "energy_above_hull_meV_per_atom": 131, "magnetic_order": "none"}, "notes_on_the_results": {"notes": ["The free electrons' plasma energy is 5.53 eV (5.8 along a, 5.5 along b and 5.2 along c). The plasmon is given for light polarised along a, where the crystal conducts best. That polarisation's ε₁ first rises through zero at 1.15 eV, but with an ε₂ of 24 that is too damped to count as a plasmon. The lowest zero that is sharp, or has little loss, is the plasmon at 18.42 eV.", "Up to 8 eV, the mean ε₂ of the transitions between bands has a local peak of 25 at 1.1 eV. For light polarised along a, the ε₂ of the transitions between bands is already over 1 at 0.3 eV, the lowest energy that is looked at, so no onset is given. A clear window, in which it stays under 1 just above the plasmon, is looked for only where the plasmon lies under 5 eV.", "At 633 nm, depending on the polarisation, it reflects 54% along a, 57% along b and 50% along c, a contrast of 6 points by the unrounded values.", "The absorption of a small sphere of it in water has no strong, clear peak between 0.5 and 5 eV, but rises to 36 μm² per μm³ by 5 eV. The sphere's plasmon needs ε₁ near −3.5 and a small ε₂.", "From 3.80 eV to 5.26 eV, ε₁ is negative for one polarisation and positive for another, and that is the widest of several such stretches. But to count as hyperbolic it has to be larger in size than ε₂ in both, and no such range is 0.05 eV wide. Within that stretch it comes nearest at 4.30 eV, where ε is 1.4 + 16i along a, 2.8 + 14i along b and −4.2 + 21i along c.", "The remaining notes are on the crystal's structure and ground state.", "The crystal lies 131 meV per atom above another structure of this formula, a measured one (COD 1532424) in space group Cmcm."]}, "run_times": {"this_property": ["r²SCAN single point with independent-particle optics (6 atoms, 9×9×9 k-mesh, 41 empty bands): 3.0 min on 4 vCPUs (AMD EPYC)."]}}